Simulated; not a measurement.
{"formula": "BaPt3P3", "space_group": "Pm-3n", "property": "electric field gradients and quadrupole couplings", "method": {"name": "r²SCAN", "program": "dft", "known_error": "In our tests on 74 crystals, 83 quadrupole couplings of various elements lay typically 10% from the measured ones, and within 25% four times in five, though small ones can be far off."}, "notes": ["The gradients are for atoms at rest. Vzz is the tensor's principal value of largest size.", "Spin–orbit coupling is left out, which can move the gradients at and beside Pt. In our tests it moved some heavy elements' by next to nothing, and Bi's in Bi₂Se₃ by over half."], "values": {"sites": {"Ba": {"Vzz_1e21_V_per_m2": 0.0}, "Pt": {"Vzz_1e21_V_per_m2": null}, "P": {"Vzz_1e21_V_per_m2": 1.54, "asymmetry": 0.0, "Vzz_axis": "along ⟨100⟩"}}}, "structure": {"cell": {"a": 6.611}, "sites": [["Ba", "2a", 0, 0, 0], ["Pt", "6c", 0.25, 0, 0.5], ["P", "6d", 0.25, 0.5, 0]], "relaxed_in": "r²SCAN", "starting_structure": "a calculated one from the Alexandria database"}, "ground_state": {"method": "r²SCAN", "program": "dft", "energy_above_hull_meV_per_atom": 96, "magnetic_order": "none"}, "notes_on_the_results": {"notes": ["In 10²¹ V/m², Vzz comes out as +6.84 (asymmetry 0.00) at Pt. That isn't given as a value, since it's what is left of large parts that cancel, on which our codes have disagreed.", "Among the atoms of P, Vzz lies along 3 different directions.", "By Löwdin's projections, P's p orbital along the axis of Vzz holds 1.12 electrons, and the two across it 1.24 each on average. These counts move charge from anions to cations, so they compare only between sites with like neighbours, and to about 0.03 electron. In our tests an imbalance of under 0.2 electron followed the gradient poorly."]}, "run_times": {"this_property": ["r²SCAN single point with electric field gradients, 2 runs (14 atoms): 18 s (500 k-points) and 23 s (686 k-points) on 4 vCPUs (Intel Xeon).", "r²SCAN single point (14 atoms, 500 k-points): 18 s on 4 vCPUs (Intel Xeon).", "Together these used 3.9 vCPU-minutes."]}}